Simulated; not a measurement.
{"formula": "HfZn2", "space_group": "Fd-3m", "property": "relaxed structure and ground state", "method": {"name": "BLYP", "program": "dft", "in_general": "The crystal is relaxed with density functional theory in a plane-wave PAW code, using BLYP, a GGA functional, with spin. DFT starts from a learned potential's guess (PET-MAD or PET-OMat) where that lies near the starting structure, and from the starting structure too where the guess goes far. A few collinear magnetic orders are tried wherever a moment survives, and the relaxation keeps the starting symmetry unless such an order lowers it. All this is at 0 K, for perfectly ordered crystals, without zero-point energy, spin–orbit coupling, a Hubbard U or long-range dispersion forces."}, "caution": "Some of these results are doubtful; see the notes after them.", "values": {"volume_Å3_per_atom": 17.3, "density_g_per_cm3": 9.9, "formation_energy_eV_per_atom": -0.128, "band_gap_eV": 0.0, "magnetic_order": "ferromagnetic", "net_spin_moment_μB_per_formula_unit": 0.56, "largest_atomic_spin_moment_μB": 0.34}, "structure": {"origin_choice": 2, "cell": {"a": 7.46}, "sites": [["Hf", "8a", 0.125, 0.125, 0.125], ["Zn", "16d", 0.5, 0.5, 0.5]], "relaxed_in": "BLYP", "starting_structure": "a measured one from the Crystallography Open Database", "before_relaxation": {"space_group": "Fd-3m", "origin_choice": 2, "cell": {"a": 7.32}, "sites": [["Hf", "8a", 0.125, 0.125, 0.125], ["Zn", "16d", 0.5, 0.5, 0.5]]}}, "measured": ["Measured at an unlisted temperature: a = 7.320 Å (Zeitschrift für Naturforschung B 36, 1547, 1981; COD 7221109). The relaxed volume is 5.8% larger."], "notes_on_the_results": {"notes": ["Relaxed HfZn₂: space group Fd-3m, 6 atoms in the primitive cell, 17.30 Å³ per atom, 9.90 g/cm³", "Neighbours: Hf has 12 Zn at 3.09 Å and 4 Hf at 3.23 Å. Zn has 6 Zn at 2.64 Å and 6 Hf at 3.09 Å [icosahedron].", "Formation energy: −0.128 eV per atom, from hcp Hf (space group P6_3/mmc) and hcp Zn (space group P6_3/mmc).", "Magnetism: ferromagnetic, with a net moment of 0.56 μB per formula unit (μ₀M = 0.127 T). The moments within atomic spheres, whose radii are about 0.4 of each atom's shortest bond and so grow with it, are Hf 0.34 μB. DFT often gives a metal weak moments that the real one lacks, so these may not be real.", "This is the lowest state found from seven collinear starts. On the structure relaxed from parallel spins, rougher runs with fewer k-points give the states these energies in meV per Hf, by the share of Hf–Hf pairs that are opposed: parallel, 0; 1/4 at 3.23 Å and 3/4 at 6.19 Å (0.2 μB on Hf), +8.8; 1/4 at 3.23 Å and 7/12 at 6.19 Å, +11.0; no moments, +15.8. With each relaxed and with the full k-points, the best other state lies 7.3 meV per Hf higher.", "Band gap (BLYP): none, so it is a metal. The density of states at the Fermi level, averaged over about 0.1 eV, is 0.93 per eV per atom. Its spin polarisation is 31%, in favour of the minority spin."]}, "run_times": {"this_calculation": ["BLYP single point, 10 runs: from 3 s (6 atoms, 7×7×7 k-mesh, light settings) to 59 s (12 atoms, 216 k-points, spin-polarised, light settings) on 4 vCPUs (Intel Xeon), summing to 4.3 min.", "BLYP single point, 2 runs (spin-polarised): 29 s (24 atoms, 108 k-points, light settings) and 35 s (12 atoms, 512 k-points) on 16 vCPUs (AMD EPYC).", "BLYP relaxation (6 atoms, 432 k-points, spin-polarised, 5 steps): 58 s on 4 vCPUs (Intel Xeon).", "BLYP relaxation (12 atoms, 512 k-points, spin-polarised, 4 steps): 29 s on 16 vCPUs (AMD EPYC).", "BLYP single point with band energies (6 atoms, 1,024 k-points, bands at 83 k-points, spin-polarised): 33 s on 4 vCPUs (Intel Xeon).", "Together these used 48 vCPU-minutes."]}}